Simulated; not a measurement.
{"formula": "YMgRu", "space_group": "P2_1/c", "property": "electric field gradients and quadrupole couplings", "method": {"name": "r²SCAN", "program": "dft", "known_error": "In our tests on 74 crystals, 83 quadrupole couplings of various elements lay typically 10% from the measured ones, and within 25% four times in five, though small ones can be far off."}, "notes": ["The gradients are for atoms at rest. Vzz is the tensor's principal value of largest size. A coupling is the size of eQVzz/h, for the isotope's tabulated quadrupole moment Q (Stone, IAEA, INDC(NDS)-0833, 2021)."], "caution": "Some of these results are doubtful; see the notes after them.", "values": {"sites": {"Y": {"Vzz_1e21_V_per_m2": -5.01, "asymmetry": 0.94}, "Mg": {"Vzz_1e21_V_per_m2": 1.97, "asymmetry": 0.66, "Vzz_axis": "at 87° to its shortest bond (to Ru)", "isotope": "25Mg", "quadrupole_coupling_size_MHz": 9.49, "highest_NQR_line_MHz": 2.66}, "Ru": {"Vzz_1e21_V_per_m2": 4.34, "asymmetry": 0.37, "isotope": "101Ru", "quadrupole_coupling_size_MHz": 48.2, "highest_NQR_line_MHz": 14.1}}}, "structure": {"cell": {"a": 6.387, "b": 5.553, "c": 7.922, "beta": 112.21}, "sites": [["Y", "4e", 0.1584, 0.1022, 0.3685], ["Mg", "4e", 0.4182, 0.6015, 0.3052], ["Ru", "4e", 0.1656, 0.6145, 0.5185]], "relaxed_in": "r²SCAN", "starting_structure": "a calculated one from the Alexandria database"}, "ground_state": {"method": "r²SCAN", "program": "dft", "energy_above_hull_meV_per_atom": 36, "magnetic_order": "none"}, "notes_on_the_results": {"notes": ["At Y and Ru, a coarser mesh of k-points may change the gradient by up to a quarter, or by 0.04 × 10²¹ V/m² where it is small.", "Where the asymmetry is near 1, Vzz's sign and axis say little."]}, "run_times": {"this_property": ["r²SCAN single point with electric field gradients, 2 runs (12 atoms): 18 s (350 k-points) and 39 s (756 k-points) on 16 vCPUs (Intel Xeon)."]}}